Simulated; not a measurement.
{"formula": "YH2Cl", "space_group": "R-3m", "property": "band gap", "method": {"name": "HSE06, without phonons or spin–orbit coupling, but for the values that name the coupling", "program": "dft", "known_error": "In our tests on 150 semiconductors to which it gave 1 to 4 eV, HSE06 missed the measured gap by 0.3 eV on average, and was up to about 1 eV too narrow in ionic ones."}, "notes": ["HSE06's band edges were sought on its k-mesh, at points where the ground state's bands lie at or near their edges, and where its own levels pointed to a narrower gap. So a place that symmetry doesn't fix is usually taken from those bands, and is only rough.", "Coordinates of k are in the reciprocal axes of the conventional cell."], "values": {"band_gap_eV": 2.46, "gap_type": "indirect", "valence_top_at": "zone-boundary point k = (0, 0, 1.5)", "conduction_bottom_at": "near k = (0.1, 0.1, 0)", "least_direct_gap_eV": 2.66, "least_direct_gap_at": "zone-boundary point k = (0, 0, 1.5)", "band_gap_with_spin_orbit_eV": 2.46}, "structure": {"cell": {"a": 3.69, "c": 29.232}, "sites": [["Y", "6c", 0, 0, 0.1115], ["H", "6c", 0, 0, 0.1871], ["H", "6c", 0, 0, 0.4524], ["Cl", "6c", 0, 0, 0.2823]], "relaxed_in": "r²SCAN+rVV10", "starting_structure": "a calculated one, made by putting other elements into a structure from the Materials Project or the Crystallography Open Database and relaxing it with the learned potential PET-OMat"}, "ground_state": {"method": "r²SCAN+rVV10", "program": "dft", "energy_above_hull_meV_per_atom": 0, "band_gap_eV": 2.02, "magnetic_order": "none"}, "notes_on_the_results": {"notes": ["Spin–orbit coupling doesn't change the gap in r²SCAN on this structure, and so is taken not to change HSE06's."]}, "run_times": {"this_property": ["HSE06 single point with band energies, 2 runs (8 atoms, 100 k-points): 9 s (bands at 1 k-point) and 12 s (bands at 2 k-points) on 16 vCPUs (AMD EPYC).", "r²SCAN single point, 2 runs (8 atoms): 5 s (100 k-points) and 5 s (432 k-points) on 4 vCPUs.", "r²SCAN single point with band energies, 2 runs (8 atoms, 100 k-points): 3 s (bands at 17 k-points) and 5 s (bands at 82 k-points) on 4 vCPUs (AMD EPYC).", "r²SCAN+SOC single point with band energies (8 atoms, 100 k-points, with a search for the band edges over many further k-points): 5 s on 16 vCPUs (AMD EPYC).", "Together these used 8.1 vCPU-minutes.", "Of these, the runs added for a study of the band edges with spin–orbit coupling (methods run: r²SCAN, r²SCAN+SOC) used 2.5 vCPU-minutes.", "A calculation may also rest on runs that weren't added for it."]}}